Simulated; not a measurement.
{"formula": "C10H10Cl4I2N2O2U", "space_group": "C2/m", "property": "electric field gradients and quadrupole couplings", "method": {"name": "r²SCAN+rVV10", "program": "dft", "known_error": "In our tests on 74 crystals, 83 quadrupole couplings of various elements lay typically 10% from the measured ones, and within 25% four times in five, though small ones can be far off."}, "notes": ["The gradients are for atoms at rest. Vzz is the tensor's principal value of largest size. A coupling is the size of eQVzz/h, for the isotope's tabulated quadrupole moment Q (Stone, IAEA, INDC(NDS)-0833, 2021). A site's number counts its element's sites in the structure's order. The gradients are calculated with harder PAW data than usual, which can change the gradients at elements other than U by about a tenth.", "Spin–orbit coupling is left out, which can move the gradients at and beside U and I. In our tests it moved some heavy elements' by next to nothing, and Bi's in Bi₂Se₃ by over half.", "Our tests had no ²H, and no ¹⁴N in a molecule. Where water or a CH₃, NH₃ or NH₄ group turns, a measured coupling is an average, and can be far smaller.", "The remaining notes are on the crystal's structure and ground state.", "In a crystal of molecules, the gap in r²SCAN+rVV10 was typically 35 to 45% narrower than by G₀W₀ in our tests.", "With spin–orbit coupling a gap in r²SCAN+rVV10 is usually too narrow, so it needn't be nearer the real one than the gap without."], "caution": "Some of these results are doubtful; see the notes after them.", "values": {"sites": {"N": {"Vzz_1e21_V_per_m2": 1.81, "asymmetry": 0.58, "isotope": "14N", "quadrupole_coupling_size_MHz": 0.894, "highest_NQR_line_MHz": 0.8}, "H1": {"Vzz_1e21_V_per_m2": 2.87, "asymmetry": 0.12, "isotope": "2H", "quadrupole_coupling_size_MHz": 0.198, "highest_NQR_line_MHz": 0.155}, "H2": {"Vzz_1e21_V_per_m2": 2.58, "asymmetry": 0.07, "isotope": "2H", "quadrupole_coupling_size_MHz": 0.178, "highest_NQR_line_MHz": 0.137}, "H3": {"Vzz_1e21_V_per_m2": 2.61, "asymmetry": 0.07, "isotope": "2H", "quadrupole_coupling_size_MHz": 0.18, "highest_NQR_line_MHz": 0.138}, "U": {"Vzz_1e21_V_per_m2": 75.9, "asymmetry": 0.02, "Vzz_axis": "towards a neighbouring O"}, "C1": {"Vzz_1e21_V_per_m2": -3.79, "asymmetry": 0.88}, "C2": {"Vzz_1e21_V_per_m2": -3.88, "asymmetry": 0.92}, "C3": {"Vzz_1e21_V_per_m2": 3.64, "asymmetry": 0.28}, "O": {"Vzz_1e21_V_per_m2": -0.26, "asymmetry": 0.14, "isotope": "17O", "quadrupole_coupling_size_MHz": 0.161, "highest_NQR_line_MHz": 0.048}, "I": {"Vzz_1e21_V_per_m2": 120, "asymmetry": 0.17, "isotope": "127I", "quadrupole_coupling_size_MHz": 2002, "highest_NQR_line_MHz": 597}, "Cl1": {"Vzz_1e21_V_per_m2": 4.29, "asymmetry": 0.52, "isotope": "35Cl", "quadrupole_coupling_size_MHz": 8.47, "highest_NQR_line_MHz": 4.42}, "Cl2": {"Vzz_1e21_V_per_m2": 4.06, "asymmetry": 0.51, "isotope": "35Cl", "quadrupole_coupling_size_MHz": 8.01, "highest_NQR_line_MHz": 4.18}}}, "structure": {"cell": {"a": 15.883, "b": 8.566, "c": 6.993, "beta": 103.44}, "sites": [["N", "4i", 0.4153, 0, 0.3087], ["H", "4i", 0.445, 0, 0.1932], ["H", "8j", 0.0849, 0.2585, 0.6882], ["H", "8j", 0.1597, 0.2475, 0.4089], ["U", "2a", 0, 0, 0], ["C", "4i", 0.3328, 0, 0.6077], ["C", "8j", 0.1037, 0.3622, 0.6197], ["C", "8j", 0.145, 0.3588, 0.4673], ["O", "4i", 0.0313, 0, 0.7714], ["I", "4i", 0.2634, 0, 0.8262], ["Cl", "4g", 0, 0.3099, 0], ["Cl", "4i", 0.1668, 0, 0.1893]], "relaxed_in": "r²SCAN+rVV10", "starting_structure": "a measured one from the Crystallography Open Database"}, "ground_state": {"method": "r²SCAN+rVV10", "program": "dft", "energy_above_hull_meV_per_atom": 202, "magnetic_order": "none"}, "notes_on_the_results": {"notes": ["Where the asymmetry is near 1, Vzz's sign and axis say little."]}, "run_times": {"this_property": ["r²SCAN+rVV10 single point with electric field gradients (31 atoms, 96 k-points, 800 eV cutoff): 56 s on 16 vCPUs (AMD EPYC)."]}}